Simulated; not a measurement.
{"formula": "ZnMnCrS4", "space_group": "Imma", "property": "Bader charges", "method": {"name": "r²SCAN, with Bader's analysis of the density", "program": "our DFT code", "known_error": "In our tests on over 100 crystals, our DFT code's and VASP's mean charges of an element differed by 0.01 e in the median, and by about 0.3 e at most, in perchlorates, where our DFT code's match a calculation with all the electrons."}, "notes": ["A Bader charge is not an oxidation state: in a salt it's usually smaller, and in an alloy it also counts how the atoms share the space.", "Our own script averages the atoms' charges, and gives any maximum of the density on a bond between two like atoms of a non-metal or metalloid to those atoms.", "Electrons between the atoms, as in an electride, count as an atom's unless the density has a maximum there.", "The remaining notes are on the crystal's structure and ground state.", "Without a U, r²SCAN can turn an insulating sulfide or selenide with moments into a metal, as r²SCAN did GaV₄S₈ in our tests, though most such metals had no gap in HSE06 either.", "r²SCAN can give a metal moments that are too large, or that the real one lacks, and can choose the wrong order."], "structure": {"cell": {"a": 7.066, "b": 7.106, "c": 10.128}, "sites": [["Zn", "4e", 0, 0.25, 0.6284], ["Mn", "4c", 0.25, 0.25, 0.25], ["Cr", "4a", 0, 0, 0], ["S", "8h", 0, 0.016, 0.2375], ["S", "8i", 0.2312, 0.25, 0.0054]], "relaxed_in": "r²SCAN", "starting_structure": "a calculated one from the Alexandria database"}, "values": {"mean_charges_e": {"Zn": 0.97, "Mn": 1.36, "Cr": 1.43, "S": -0.94}, "mean_basin_volumes_Å3": {"Zn": 13.4, "Mn": 10.0, "Cr": 9.6, "S": 23.5}}, "ground_state": {"method": "r²SCAN", "program": "our DFT code", "energy_above_hull_meV_per_atom": 26, "magnetic_order": "ferromagnetic"}, "run_times": {"this_property": ["Our DFT code, r²SCAN single point with Bader charges (14 atoms, 7×7×7 k-mesh, spin-polarised): 31 s on 16 vCPUs (AMD EPYC)."]}}